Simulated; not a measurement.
{"formula": "La5Mg4Ga", "space_group": "P4/mmm", "property": "electric field gradients and quadrupole couplings", "method": {"name": "r²SCAN", "program": "dft", "known_error": "In our tests on 74 crystals, none a known magnet or with a U, 83 quadrupole couplings lay typically 10% from the measured ones, but small ones can be far off, and in four salts with nearly degenerate d orbitals Fe's Mössbauer splittings were mostly 1.6 to 3 times too large."}, "notes": ["The gradients are for atoms at rest. Vzz is the tensor's principal value of largest size. A coupling is the size of eQVzz/h, for the isotope's tabulated quadrupole moment Q (Stone, IAEA, INDC(NDS)-0833, 2021). A site's number counts its element's sites in the structure's order.", "The gradients are those of the magnetic state, whose order, uneven filling of the orbitals or slight distortion can give a site a gradient or an asymmetry that the structure's symmetry forbids. Where it makes a site's atoms differ, the largest is given. An NQR line leaves out the hyperfine field of that order, which would split it."], "caution": "Some of these results are doubtful; see the notes after them.", "values": {"sites": {"La1": {"Vzz_1e21_V_per_m2": -2.31, "asymmetry": 0.0, "isotope": "139La", "quadrupole_coupling_size_MHz": 11.5, "highest_NQR_line_MHz": 2.47}, "La2": {"Vzz_1e21_V_per_m2": -3.73, "asymmetry": 0.0, "isotope": "139La", "quadrupole_coupling_size_MHz": 18.6, "highest_NQR_line_MHz": 3.98}, "La3": {"Vzz_1e21_V_per_m2": 2.64, "asymmetry": 0.0, "isotope": "139La", "quadrupole_coupling_size_MHz": 13.1, "highest_NQR_line_MHz": 2.82}, "Mg1": {"Vzz_1e21_V_per_m2": -0.04}, "Mg2": {"Vzz_1e21_V_per_m2": 0.41, "asymmetry": 0.0, "isotope": "25Mg", "quadrupole_coupling_size_MHz": 1.98, "highest_NQR_line_MHz": 0.593}, "Ga": {"Vzz_1e21_V_per_m2": -3.51, "asymmetry": 0.0, "Vzz_axis": "along c", "isotope": "69Ga", "quadrupole_coupling_size_MHz": 14.5, "highest_NQR_line_MHz": 7.26}}}, "structure": {"cell": {"a": 3.906, "c": 20.061}, "sites": [["La", "1a", 0, 0, 0], ["La", "2g", 0, 0, 0.2048], ["La", "2g", 0, 0, 0.4133], ["Mg", "2h", 0.5, 0.5, 0.1023], ["Mg", "2h", 0.5, 0.5, 0.3057], ["Ga", "1d", 0.5, 0.5, 0.5]], "relaxed_in": "r²SCAN", "starting_structure": "a calculated one from the Alexandria database"}, "ground_state": {"method": "r²SCAN", "program": "dft", "energy_above_hull_meV_per_atom": 23, "magnetic_order": "ferrimagnetic", "kind_of_order_is_decided_in_this_method": false}, "notes_on_the_results": {"notes": ["By Löwdin's projections, Ga's p orbital along the axis of Vzz holds 0.90 electrons, and the two across it 0.68 each on average. These counts move charge from anions to cations, so they compare only between sites with like neighbours, and to about 0.03 electron. In our tests such counts followed large changes of a gradient, but not always those of about 10%.", "At La1, La2, La3, Mg1 and Mg2, a coarser mesh of k-points may change the gradient by up to a quarter, or by 0.04 × 10²¹ V/m² where it is small.", "At Mg1 the asymmetry comes out as 0.00, and 25Mg's coupling and highest NQR line as 0.171 and 0.051 MHz. Only Vzz is given as a value, and it shows only that the gradient is near zero, since in a metal so small a one may be mostly the k-mesh's noise.", "The remaining notes are on the crystal's structure and ground state.", "The magnetic order is undecided, since a rougher run with opposed spins, which are slight within the atomic spheres, ended near or below parallel spins and wasn't followed up. DFT often gives a metal weak moments that the real one lacks, so this one's may not be real."]}, "run_times": {"this_property": ["r²SCAN single point with electric field gradients, 2 runs (10 atoms, spin-polarised): 40 s (676 k-points) and 68 s (1,350 k-points) on 16 vCPUs (AMD EPYC).", "r²SCAN single point (10 atoms, 324 k-points, spin-polarised): 30 s on 16 vCPUs (AMD EPYC).", "Together these used 37 vCPU-minutes."]}}